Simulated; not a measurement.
{"formula": "Ti3In2Al", "space_group": "P4/mmm", "property": "orbital make-up of the electronic states", "method": {"name": "r²SCAN, with Löwdin's projections of the states", "program": "our DFT code", "known_error": "In our tests on 61 crystals, our DFT code and VASP agreed within 0.05 eV on a centre and 1 point on a share nine times in ten, but another choice of orbitals often changes a share by 10 to 60% of itself, and typically moves a centre by 0.1 eV, or by 0.3 for an early metal's d and 0.7 for a metal's p."}, "notes": ["Our DFT code projects the states on free atoms' orbitals, made orthogonal by Löwdin's method, and our own script averages over energy, so counts and shares are approximate.", "A shell's centre is the mean energy of the middle 80% of its filled states, over all its element's atoms, and its marks are the means around their 10% and 90% points. Its count includes its share of the bonds, so a formally empty shell has one too.", "Energies are from the Fermi level, and states are counted down to −17 eV. A shell may have gaps between its marks, so its centre is a mean and needn't be a level. Weight in a distant band can pull a mark far out, and the centre too.", "Densities of states are of both spins, and are converged to about 5%, except beside narrow peaks and in dips. Those at the Fermi level are averaged over about 0.1 eV, so beside a steep edge they take in its tail.", "The rest of the states lies in shells that aren't named, such as most elements' outer s, or in no orbital, as between the atoms. Most metals' empty p shells aren't projected on, so their neighbours' counts and shares take in part of that weight.", "These states are calculated without spin–orbit coupling, which would split In 5p.", "The remaining notes are on the crystal's structure and ground state.", "r²SCAN can give a metal moments that are too large, or that the real one lacks, and can choose the wrong order."], "caution": "The crystal's structure or ground state is in some doubt; see the notes after the results.", "values": {"filled_shells": {"Ti 3d": {"electrons_per_atom": 2.9, "centre_eV": -1.47, "lower_mark_eV": -3.9, "upper_mark_eV": -0.3}, "In 5s": {"electrons_per_atom": 1.1, "centre_eV": -6.48, "lower_mark_eV": -9.3, "upper_mark_eV": -2.9}, "In 5p": {"electrons_per_atom": 2.5, "centre_eV": -3.34, "lower_mark_eV": -7.5, "upper_mark_eV": -1.1}, "Al 3p": {"electrons_per_atom": 2.4, "centre_eV": -2.89, "lower_mark_eV": -6.3, "upper_mark_eV": -1.1}}, "states_at_the_fermi_level_per_eV_per_atom": 0.54, "mean_states_per_eV_per_atom_in_ranges_from_the_fermi_level": {"−1.5 to 0 eV": 0.69, "−0.3 to 0 eV": 0.65, "0 to 0.3 eV": 0.59, "0 to 1.5 eV": 0.93}, "shares_at_the_fermi_level_percent": {"Ti 3d": 83, "In 5p": 6, "Al 3p": 3, "In 5s": 1, "the rest": 7}, "states_at_the_fermi_level_per_eV_per_atom_of_its_element": {"Ti 3d": 0.9, "In 5s": 0.009, "In 5p": 0.1, "Al 3p": 0.11}}, "structure": {"cell": {"a": 2.932, "c": 12.635}, "sites": [["Ti", "1a", 0, 0, 0], ["Ti", "2g", 0, 0, 0.3502], ["In", "2h", 0.5, 0.5, 0.1747], ["Al", "1d", 0.5, 0.5, 0.5]], "relaxed_in": "r²SCAN", "starting_structure": "a calculated one from the Alexandria database"}, "ground_state": {"method": "r²SCAN", "program": "our DFT code", "energy_above_hull_meV_per_atom": 3, "magnetic_order": "antiferromagnetic", "kind_of_order_is_decided_in_this_method": false}, "notes_on_the_results": {"notes": ["Within 1.5 eV of the Fermi level the density of states, per eV and atom and averaged over about 0.1 eV, is highest (1.35) at the upper end of that range. Within 1.5 eV of the Fermi level it is lowest (0.54) at the Fermi level.", "The remaining notes are on the crystal's structure and ground state.", "The magnetic order is undecided, since the lowest states are too close to rank with confidence."]}, "run_times": {"this_property": ["Our DFT code, r²SCAN single point with density of states, 2 runs (12 atoms, 1,452-point k-mesh for the density of states, spin-polarised): 30 s (432 k-points) and 48 s (972 k-points) on 16 vCPUs (AMD EPYC)."]}}